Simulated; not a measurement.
{"material": "Fm-3m NiSi₂(111) on Fm-3m Pt(111)", "family": "joints between two conductors", "design": {"substrate": "Pt", "film": "NiSi2", "fit": 1}, "method": "One abrupt interface between two stoichiometric slabs in vacuum, at 0 K, with the film strained to the substrate. Indices are on the axes of each space group's standard setting. Each crystal was relaxed beforehand in r²SCAN+rVV10 in VASP. The learned potential PET-MAD ranked its faces and endings, and with D3 chose the arrangement, and but for magnetic metals and some other magnets set the film's thinning and inner displacements and each slab's far face, which DFT holds as they are. r²SCAN+rVV10 in our DFT code (PAW, 480 eV, dipole correction) relaxed up to 6 Å on each side of the interface, and the same atoms of each slab alone, for up to three pairs of endings. The values are those of the pair with the highest work of separation less the cost of its two cuts, which is the potential's less what the bare slabs gain in DFT.", "check_against_measurements": {"summary": "The works were compared with published values for 30 pairs. The 6 pairs of solid elements, whose values rest on estimated surface energies, were 0.27 J/m² off (root mean square), but the 24 of a metal on a carbide, nitride or boride, mostly measured as liquid drops and then raised by 28% (the median by which the solid metals' calculated surface energies exceed their liquids' measured surface tensions), were 1.3 J/m² too high on average, and their differences hardly beat predicting none (1.15 against 1.26 J/m²). The work functions of 41 faces, nearly all of elements, were 0.31 eV off, and 0.11 eV too low on average. Works between other compounds, and the distance, are unchecked. About a fifth of the library was added after this comparison: most of its magnets, ordered alloys and semimetals, every crystal of over 24 atoms, and those with Pr, Nd or a noble gas.", "properties": {"work of separation": {"bar": "missed, with an error in a change of 1.18 J/m², against a bar of 0.45 and 1.44 for predicting no change", "least_change_taken_as_resolved": "1.45 J/m²"}, "contact potential": {"bar": "missed, with an error in a change of 0.41 eV, against a bar of 0.30 and 0.82 for predicting no change", "least_change_taken_as_resolved": "0.45 eV"}}}, "warnings": ["Nothing tests how far the two crystals would react in time, or whether this interface could be grown. Other faces, endings or oxygen contents can give very different values."], "substrate": {"formula": "Pt", "space_group": "Fm-3m", "lattice_lengths_A": [3.935, 3.935, 3.935], "face": "(111)", "cells_in_the_ending": 1, "outer_planes_before_relaxing": "Pt, Pt at 2.3 Å", "bare_work_function_eV": 5.85}, "film": {"formula": "NiSi2", "space_group": "Fm-3m", "lattice_lengths_A": [5.375, 5.375, 5.375], "face": "(111)", "cells_in_the_ending": 1, "outer_planes_before_relaxing": "Si, Ni at 0.8 Å, Si at 1.6 Å", "on_the_relaxed_bare_face": "each element's outermost atom lies at a depth of 0.0 Å for Si and 0.7 Å for Ni", "note": "The lattice lengths are the unstrained crystal's, and the bare levels the strained film's.", "bare_work_function_eV": 4.65}, "fit": "7 cells of NiSi₂(111) on 13 of Pt(111), with [12-3] along [3-41], in 87.2 Å² and 162 atoms; the film is strained by −0.2% and −0.2% in the plane and +0.3% along its normal", "values": {"work_of_separation_J_per_m2": 4.09, "shortest_distance_across_A": 2.24, "contact_potential_eV": -1.2}, "standard_errors": {}, "definitions": {"work_of_separation_J_per_m2": "The energy to part the interface into two relaxed slabs, with the film still strained.", "shortest_distance_across_A": "The shortest distance between an atom of the substrate and one of the film.", "contact_potential_eV": "The film's work function less the substrate's, on the bare faces that join."}, "search": ["the learned potential PET-MAD, with D3's dispersion, relaxed 32 placings, and has a work of separation of 4.36 J/m² for this one", "NiSi₂ ends, before relaxing and in one cell of its face, in Si, Ni at 0.8 Å, Si at 1.6 Å"], "other_endings": [], "bonding": "shortest distance across 2.24 Å (Si–Pt, the film's atom first); contacts within 1.17 times their covalent radii and 0.7 Å of both atoms' shortest: Si–Pt 20.6 per nm² at 2.24–2.84 Å, Ni–Pt 8.0 per nm² at 2.63–2.98 Å", "structure": {"cell_A": [[-2.783, 9.64, 0.0], [-6.957, -7.23, 0.0], [0.0, 0.0, 38.4]], "symbols": "Pt Pt Pt Pt Pt Pt Pt Pt Pt Pt Pt Pt Pt Pt Pt Pt Pt Pt Pt Pt Pt Pt Pt Pt Pt Pt Pt Pt Pt Pt Pt Pt Pt Pt Pt Pt Pt Pt Pt Pt Pt Pt Pt Pt Pt Pt Pt Pt Pt Pt Pt Pt Pt Pt Pt Pt Pt Pt Pt Pt Pt Pt Pt Pt Pt Pt Pt Pt Pt Pt Pt Pt Pt Pt Pt Pt Pt Pt Si Ni Si Si Ni Si Si Ni Si Si Ni Si Si Ni Si Si Ni Si Si Ni Si Si Ni Si Si Ni Si Si Ni Si Si Ni Si Si Ni Si Si Ni Si Si Ni Si Si Ni Si Si Ni Si Si Ni Si Si Ni Si Si Ni Si Si Ni Si Si Ni Si Si Ni Si Si Ni Si Si Ni Si Si Ni Si Si Ni Si Si Ni Si Si Ni Si", "substrate_atoms": 78, "positions_from_the_learned_potential_A": [[-4.17, -4.01, 7.16], [-5.56, -3.21, 9.45], [-5.57, 4.82, 11.7], [-4.17, -4.02, 13.95], [-5.56, -3.22, 16.22], [-5.54, -4.8, 18.66], [-5.56, -1.6, 7.16], [-6.96, -0.8, 9.45], [-4.17, -2.41, 11.7], [-5.55, -1.61, 13.93], [-6.94, -0.82, 16.13], [-6.96, -2.36, 18.52], [-6.96, 0.81, 7.16], [-8.35, 1.61, 9.45], [-5.57, 0.0, 11.7], [-6.94, 0.81, 13.91], [-8.35, 1.62, 16.13], [-8.34, -0.01, 18.33], [-2.78, -1.6, 7.16], [-4.17, -0.8, 9.45], [-4.17, 7.23, 11.7], [-2.77, -1.59, 13.96], [-4.13, -0.81, 16.26], [-4.14, -2.42, 18.57], [-4.17, 0.81, 7.16], [-5.56, 1.61, 9.45], [-2.78, 0.0, 11.7], [-4.15, 0.81, 13.99], [-5.52, 1.59, 16.23], [-5.61, -0.07, 18.5], [-5.56, 3.22, 7.16], [-6.96, 4.02, 9.45], [-4.17, 2.41, 11.7], [-5.54, 3.2, 13.97], [-6.96, 4.03, 16.21], [-6.96, 2.37, 18.41], [-1.39, 0.81, 7.16], [-2.78, 1.61, 9.45], [-0.0, 0.0, 11.7], [-1.4, 0.82, 14.01], [-2.77, 1.61, 16.43], [-2.74, -0.06, 18.79], [-2.78, 3.22, 7.16], [-4.17, 4.02, 9.45], [-1.39, 2.41, 11.7], [-2.78, 3.2, 14.02], [-4.19, 3.99, 16.33], [-4.24, 2.36, 18.78], [-4.17, 5.63, 7.16], [-5.56, 6.43, 9.45], [-2.78, 4.82, 11.7], [-4.18, 5.6, 13.94], [-5.56, 6.4, 16.21], [-5.59, 4.8, 18.71], [-8.35, 3.22, 7.16], [-6.96, -5.62, 9.45], [-6.96, 2.41, 11.7], [-8.36, 3.23, 13.94], [-6.96, -5.59, 16.33], [-9.63, 2.38, 18.58], [-6.96, -4.01, 7.16], [-1.39, 4.02, 9.45], [-5.57, -4.82, 11.7], [-6.97, -4.03, 13.98], [-1.41, 3.99, 16.31], [-1.37, 2.45, 18.83], [-8.35, -1.6, 7.16], [-2.78, 6.43, 9.45], [-6.96, -2.41, 11.7], [-8.35, -1.63, 13.92], [-2.8, 6.39, 16.14], [-2.81, 4.89, 18.62], [-2.78, 8.04, 7.16], [-1.39, -0.8, 9.45], [-8.35, 0.0, 11.7], [-2.8, 8.04, 13.92], [-1.39, -0.77, 16.26], [-4.12, 7.23, 18.46], [-2.85, 1.45, 31.24], [-4.84, 2.37, 30.48], [-4.64, 0.19, 29.75], [-4.84, 2.37, 28.19], [-4.64, 0.19, 27.39], [-2.85, 1.45, 26.63], [-4.66, 0.17, 25.08], [-2.86, 1.44, 24.38], [-4.84, 2.38, 23.59], [-2.86, 1.46, 22.11], [-4.82, 2.39, 21.38], [-4.51, 0.33, 20.44], [-4.44, -1.99, 31.24], [-6.43, -1.07, 30.48], [-6.23, -3.25, 29.75], [-6.43, -1.08, 28.19], [-6.23, -3.26, 27.39], [-4.44, -1.99, 26.63], [-6.23, -3.26, 25.08], [-4.46, -2.0, 24.3], [-6.42, -1.08, 23.48], [-4.46, -1.99, 21.92], [-6.41, -1.06, 21.18], [-6.3, -3.36, 20.45], [-3.45, 7.99, 31.24], [-2.66, -0.73, 30.48], [-5.24, 6.73, 29.75], [-2.65, -0.73, 28.19], [-5.24, 6.73, 27.39], [-3.45, 7.99, 26.63], [-5.24, 6.73, 25.08], [-3.45, 7.99, 24.3], [-2.66, -0.73, 23.58], [-3.47, 7.98, 21.94], [-2.67, -0.71, 21.36], [-5.31, 6.77, 20.38], [-6.03, -5.43, 31.24], [-1.07, 2.71, 30.48], [-0.87, 0.53, 29.75], [-1.06, 2.71, 28.19], [-0.87, 0.53, 27.39], [-6.03, -5.44, 26.63], [-0.85, 0.52, 25.09], [-6.02, -5.44, 24.32], [-1.06, 2.71, 23.63], [-6.03, -5.45, 21.98], [-1.08, 2.71, 21.42], [-1.01, 0.61, 20.45], [-5.04, 4.55, 31.24], [-4.25, -4.17, 30.48], [-6.83, 3.29, 29.75], [-4.24, -4.17, 28.19], [-6.83, 3.29, 27.39], [-5.04, 4.55, 26.63], [-6.83, 3.28, 25.08], [-5.05, 4.56, 24.32], [-4.25, -4.17, 23.49], [-5.04, 4.58, 21.96], [-4.26, -4.18, 21.21], [-6.76, 3.32, 20.45], [-8.22, -2.34, 31.24], [-3.25, 5.81, 30.48], [-3.05, 3.63, 29.75], [-3.25, 5.81, 28.19], [-3.05, 3.63, 27.39], [-8.22, -2.34, 26.63], [-3.06, 3.65, 25.08], [-8.22, -2.32, 24.31], [-3.26, 5.81, 23.51], [-8.21, -2.32, 21.97], [-3.26, 5.79, 21.23], [-2.99, 3.52, 20.45], [-6.63, 1.11, 31.24], [-8.62, 2.03, 30.48], [-8.42, -0.15, 29.75], [-8.62, 2.02, 28.19], [-8.42, -0.16, 27.39], [-6.63, 1.1, 26.63], [-8.42, -0.15, 25.08], [-6.64, 1.1, 24.29], [-8.62, 2.02, 23.51], [-6.64, 1.12, 21.93], [-8.66, 2.05, 21.23], [-8.44, -0.15, 20.56]], "relaxed_positions_A": [[-4.17, -4.01, 7.16], [-5.56, -3.21, 9.45], [-5.57, 4.82, 11.7], [-4.18, -4.0, 13.93], [-5.56, -3.16, 16.19], [-5.55, -4.75, 18.64], [-5.56, -1.6, 7.16], [-6.96, -0.8, 9.45], [-4.17, -2.41, 11.7], [-5.55, -1.58, 13.92], [-6.94, -0.77, 16.11], [-6.96, -2.31, 18.49], [-6.96, 0.81, 7.16], [-8.35, 1.61, 9.45], [-5.57, 0.0, 11.7], [-6.95, 0.84, 13.91], [-8.38, 1.67, 16.11], [-8.35, 0.04, 18.34], [-2.78, -1.6, 7.16], [-4.17, -0.8, 9.45], [-4.17, 7.23, 11.7], [-2.77, -1.58, 13.94], [-4.13, -0.77, 16.22], [-4.14, -2.38, 18.53], [-4.17, 0.81, 7.16], [-5.56, 1.61, 9.45], [-2.78, 0.0, 11.7], [-4.15, 0.84, 13.98], [-5.54, 1.64, 16.2], [-5.62, -0.01, 18.44], [-5.56, 3.22, 7.16], [-6.96, 4.02, 9.45], [-4.17, 2.41, 11.7], [-5.57, 3.24, 13.96], [-6.99, 4.09, 16.18], [-6.98, 2.42, 18.38], [-1.39, 0.81, 7.16], [-2.78, 1.61, 9.45], [0.0, 0.0, 11.7], [-1.41, 0.84, 14.0], [-2.79, 1.64, 16.4], [-2.75, -0.0, 18.74], [-2.78, 3.22, 7.16], [-4.17, 4.02, 9.45], [-1.39, 2.41, 11.7], [-2.79, 3.22, 14.02], [-4.22, 4.03, 16.31], [-4.24, 2.41, 18.74], [-4.17, 5.63, 7.16], [-5.56, 6.43, 9.45], [-2.78, 4.82, 11.7], [-4.18, 5.61, 13.93], [-5.57, 6.43, 16.17], [-5.61, 4.84, 18.69], [-8.35, 3.22, 7.16], [-6.96, -5.62, 9.45], [-6.96, 2.41, 11.7], [-8.38, 3.26, 13.93], [-6.98, -5.54, 16.3], [-9.64, 2.42, 18.52], [-6.96, -4.01, 7.16], [-1.39, 4.02, 9.45], [-5.57, -4.82, 11.7], [-6.98, -4.0, 13.97], [-1.42, 4.04, 16.29], [-1.38, 2.48, 18.78], [-8.35, -1.6, 7.16], [-2.78, 6.43, 9.45], [-6.96, -2.41, 11.7], [-8.35, -1.61, 13.92], [-2.8, 6.42, 16.13], [-2.82, 4.93, 18.59], [-2.78, 8.04, 7.16], [-1.39, -0.8, 9.45], [-8.35, 0.0, 11.7], [-2.8, 8.05, 13.91], [-1.4, -0.75, 16.23], [-4.15, 7.27, 18.42], [-2.88, 1.49, 31.27], [-4.86, 2.41, 30.5], [-4.67, 0.23, 29.78], [-4.86, 2.4, 28.21], [-4.66, 0.22, 27.41], [-2.87, 1.49, 26.66], [-4.67, 0.2, 25.1], [-2.87, 1.46, 24.4], [-4.85, 2.4, 23.58], [-2.87, 1.47, 22.1], [-4.81, 2.41, 21.34], [-4.54, 0.33, 20.42], [-4.47, -1.95, 31.27], [-6.45, -1.04, 30.5], [-6.26, -3.22, 29.78], [-6.45, -1.04, 28.21], [-6.25, -3.22, 27.41], [-4.46, -1.96, 26.66], [-6.24, -3.23, 25.1], [-4.47, -1.98, 24.32], [-6.43, -1.06, 23.47], [-4.47, -1.97, 21.93], [-6.41, -1.06, 21.19], [-6.28, -3.33, 20.43], [-3.47, 8.03, 31.27], [-2.68, -0.69, 30.5], [-5.26, 6.77, 29.78], [-2.68, -0.7, 28.21], [-5.26, 6.76, 27.41], [-3.47, 8.03, 26.66], [-5.25, 6.76, 25.09], [-3.45, 8.0, 24.31], [-2.67, -0.72, 23.56], [-3.48, 8.0, 21.93], [-2.68, -0.69, 21.32], [-5.3, 6.76, 20.36], [-6.06, -5.4, 31.27], [-1.09, 2.75, 30.5], [-0.89, 0.57, 29.78], [-1.09, 2.75, 28.21], [-0.89, 0.57, 27.41], [-6.05, -5.4, 26.66], [-0.87, 0.54, 25.1], [-6.03, -5.42, 24.34], [-1.07, 2.72, 23.61], [-6.04, -5.43, 21.98], [-1.08, 2.71, 21.39], [-1.01, 0.62, 20.42], [-5.06, 4.59, 31.27], [-4.27, -4.13, 30.5], [-6.85, 3.33, 29.78], [-4.27, -4.14, 28.21], [-6.85, 3.32, 27.41], [-5.06, 4.58, 26.66], [-6.84, 3.3, 25.1], [-5.05, 4.58, 24.34], [-4.25, -4.15, 23.5], [-5.04, 4.59, 21.97], [-4.26, -4.16, 21.23], [-6.76, 3.35, 20.44], [-8.24, -2.3, 31.27], [-3.27, 5.85, 30.5], [-3.07, 3.67, 29.78], [-3.27, 5.85, 28.21], [-3.07, 3.67, 27.41], [-8.24, -2.3, 26.66], [-3.07, 3.67, 25.1], [-8.22, -2.3, 24.32], [-3.26, 5.83, 23.5], [-8.21, -2.31, 21.97], [-3.26, 5.8, 21.23], [-2.99, 3.56, 20.44], [-6.65, 1.14, 31.27], [-8.64, 2.06, 30.5], [-8.44, -0.12, 29.78], [-8.64, 2.06, 28.21], [-8.44, -0.12, 27.41], [-6.65, 1.14, 26.66], [-8.43, -0.13, 25.1], [-6.65, 1.12, 24.3], [-8.63, 2.04, 23.48], [-6.64, 1.14, 21.92], [-8.66, 2.07, 21.2], [-8.44, -0.15, 20.57]], "largest_force_eV_per_A": 0.017}, "run_times": ["structure search with the learned potential PET-MAD and D3 (162 atoms): 173 s on 16 vCPUs (AMD EPYC).", "r²SCAN+rVV10 relaxation of a slab in our DFT code, 3 runs (78 to 162 atoms): 63 to 537 s each on 16 vCPUs (AMD EPYC, Intel Xeon).", "r²SCAN+rVV10 single point of a slab in our DFT code, 3 runs (78 to 162 atoms): 34 to 667 s each on 16 vCPUs (AMD EPYC, Intel Xeon)."]}